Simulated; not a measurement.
{"formula": "La3Pd4", "space_group": "R-3", "property": "surface energy and work function", "of": {"face": "(1 0 -1 1)", "terminations": ["Pd, with Pd at 0.32 Å and La at 0.49 Å beneath it as cut", "Pd, with La at 0.17 Å and La at 0.82 Å beneath it as cut"]}, "method": {"name": "r²SCAN on a slab", "program": "dft", "known_error": "In our r²SCAN tests, work functions were 0.2 eV too low on average and up to 0.7 (37 faces of 16 crystals), and five elements' mean surface energies within 21% of measurement; compounds' are untested."}, "notes": ["The surface stress is rough: in our test on one face of a metal, it went from 0.8 to 1.9 N/m with the mesh and the thickness.", "The cut breaks 23.9 La–Pd (2.94 to 3.33 Å), 6.4 Pd–Pd (2.91 to 3.03 Å) and 3.2 La–La (3.65 Å) bonds per nm², for the two new faces together.", "The slab's two sides differ, so its energy and stress are their means, and any pair of numbers is in the order of the terminations.", "The slab is bare and stoichiometric. A learned potential (PET-OMat) chose its cut and starting positions, from which r²SCAN relaxed it, with its middle held. A reconstruction may have been missed, and no other thickness was tried."], "structure": {"cell": {"a": 14.001, "c": 5.817}, "sites": [["La", "18f", 0.042, 0.209, 0.2394], ["Pd", "3a", 0, 0, 0], ["Pd", "3b", 0, 0, 0.5], ["Pd", "18f", 0.0523, 0.4441, 0.3863]], "relaxed_in": "r²SCAN", "starting_structure": "a calculated one from the Materials Project", "slab": {"atoms": 28, "thickness_A": 10.5, "surface_cell": {"a": 8.31, "b": 8.31, "gamma": 114.7}}}, "values": {"mean_surface_energy_J_per_m2": 1.09, "work_function_eV": [3.06, 2.81], "mean_tensile_surface_stress_averaged_over_directions_N_per_m": 1.1, "outer_atoms_move_out_from_slab_middle_A": [{"Pd": -0.62}, {"Pd": -0.25}]}, "ground_state": {"method": "r²SCAN", "program": "dft", "energy_above_hull_meV_per_atom": 8, "magnetic_order": "none"}, "notes_on_the_results": {"notes": ["Relaxing forms new Pd–Pd bonds of 2.87 Å in place of severed ones.", "Another cut of this face gives 1.1 J/m², as the mean of its two sides.", "Another cut of this face gives 1.07 J/m²."]}, "run_times": {"this_property": ["The learned potential PET-OMat, first guess at the structure, which DFT may not use (14 atoms): 8 s on 4 vCPUs (AMD EPYC).", "The learned potential PET-OMat, screening and relaxations of candidate slabs, 3 runs (at most 112 atoms): from 53 s (1 face) to 7.9 min (13 faces) on 16 vCPUs, summing to 11 min.", "r²SCAN relaxation in a fixed cell, 2 runs (cell with vacuum): 7 s (28 atoms, 35 k-points, 5 steps) and 9 s (56 atoms, 14 k-points, 6 steps) on one H100 GPU.", "r²SCAN relaxation in a fixed cell, 4 runs (cell with vacuum): from 86 s (28 atoms, 35 k-points, 5 steps) to 11 min (56 atoms, 15 k-points, 11 steps) on 16 vCPUs (Intel Xeon), summing to 19 min.", "r²SCAN single point, 2 runs: 7 s (14 atoms, 750 k-points) and 8 s (56 atoms, 30 k-points, cell with vacuum) on one H100 GPU.", "r²SCAN single point, 6 runs: from 73 s (28 atoms, 70 k-points, cell with vacuum) to 4.2 min (28 atoms, 364 k-points) on 16 vCPUs, summing to 15 min.", "r²SCAN single point, 2 runs: 3.7 min (28 atoms, 70 k-points, cell with vacuum) and 8.8 min (14 atoms, 700 k-points) on 4 vCPUs (Intel Xeon).", "Together these used 13 vCPU-hours and 31 s of an H100.", "These runs were for 6 cuts of its faces together."]}}